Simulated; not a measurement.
{"property": "binding of a point defect to a dislocation", "host": "GaSb", "host_structure": "zinc-blende", "dislocation": "30° Shockley partial", "burgers_vector": "1/6⟨112⟩, 2.50 Å long", "line": "⟨110⟩", "glide_plane": "{111}", "core": "Ga core", "form": "glide set, with its core atoms paired along the line", "defect": "In in place of Sb", "series": ["Substitutes for Sb, and its vacancy, at the 30° Shockley partial (Ga core) in GaSb, by defect", "In in place of Sb at the dislocations of GaSb, by dislocation"], "definition": "The defect's energy in the perfect crystal less that at its best place found at the core, each over the same cell without it, so that a positive value means attraction. The defect is defined by the atoms added and removed, and may take any shape. The main value has the Fermi level at the middle of each method's own gap, and on each side the charge that HSE06 makes stable there, among those found. The cores' own bands keep their filling. The guest has left its site and is bonded to Sb, as when it changes places with a neighbour, both at the core and in the perfect crystal. No start had the guest and that neighbour far apart, which may be lower still.", "cell": "A periodic cell of 576 atoms, 17.3 Å long along the line, has two straight dislocations of opposite sign, joined by a ribbon of intrinsic stacking fault. Each lies 21 Å from the nearest other, and the cell was strained to cancel its mean stress, except along the line. The two cores are chemically unlike, and can carry opposite charges, which shifts each one's electrostatic potential. One dislocation takes the defect.", "method": "Plane-wave PAW DFT in our DFT code, at 0 K, with no vibrations or spin–orbit coupling. Every run has a cutoff of 330 eV (the middle of its fade, and below the program's default for many elements), with our DFT code's larger frozen core for Sb, and Gaussian smearing of 0.01 eV. r²SCAN relaxed the structures, at its own lattice. The values in HSE06 and a dielectric-dependent r²SCAN hybrid (6.4% exact exchange, which is 1/ε∞ in r²SCAN) are single points on those. Each supercell's energy follows our DFT code's search for lower electronic states, magnetic ones included. The reference is a perfect supercell of 576 atoms with the same length along the line. Forces are under 0.02 eV/Å, at the k-point (¼, ¼, ¼). Charged cells have Kumagai and Oba's correction, with r²SCAN's static permittivity (a mean of 16.8), and the two cells are aligned by the potential at the atoms farthest from the cores. A charge counts only where our own test finds its carriers bound to the defect, and not spread through the cell or along a core. A carrier that only a hybrid's own relaxation would trap is missed.", "search": "At the core the learned potential PET-MAD made 68 relaxations, from unlike sites and from random leaps. At each charge of the main search another learned potential relaxed 48 starts. DFT relaxed 54 structures: the lowest of those and some sites picked for their strain or bonding, and at other charges its own lowest and some with a bond opened, and some in which the guest had changed places with a neighbour, on selected bonds only. The perfect crystal was searched likewise, with 13 in DFT, some from such a change of places.", "known_errors": "This kind of calculation missed its small check against measurements. In Si, r²SCAN binds neutral O 44% and neutral B 90% more strongly than measured, and neutral Au 53% more weakly, though measurements average over sites. A weaker check of sites, mostly against images of nitride alloys, passed with 9 of 10: in eight cases in GaN, AlN and diamond (four from one experiment) r²SCAN puts the solute on the observed side of the core, as its size alone would, and in GaN it picks the dislocation that gathers more Al, but not the one that gathers more Mg. Binding energies in other hosts, and the charge levels, are unchecked. In 15 repeats, a cell with 1.8 times the atoms changed r²SCAN's binding by 0.025 eV (3%) on average, and by up to 0.08 eV (20%) for a charged dopant in GaAs. In 5, a longer line changed it by 0.016 eV (1%) on average. In 29 random cases, two searches from different seeds, one twice as wide and neither with exchanges of atoms, gave main values within 0.05 eV in 25. For a vacancy and an interstitial in SiC they differed by 0.6 and 0.7 eV (19 and 66%). In 6 cases the energy at some charge differed by over 0.1 eV, so the other charges and the levels are less sure. On 67 bindings in 14 semiconductors, r²SCAN in VASP differed by 0.024 eV (2%) on average, and at most by 0.18 eV (43%), for Cu in InP. That leaves out five in which VASP ended in another spin state, and those in which it gave no value. In 58 tests of r²SCAN, PBEsol and RPBE on small cells, these settings gave forces within 0.5% of those at 600 eV with the default cores.", "doubts": ["Some of these results are doubtful; see the notes after them."], "charge": {"at_the_core": 0, "in_the_perfect_crystal": -2}, "binding_energy_eV": {"r²SCAN": 0.34, "HSE06": 0.44, "dielectric-dependent r²SCAN hybrid": 0.33}, "by_charge": {"+2": {"r²SCAN at the core": "4 Ga at 2.58–2.65 Å, 0.0 μB, but not stable while the clean core is neutral, so the core itself may hold these carriers", "r²SCAN in the perfect crystal": "leaves holes in a band"}, "+1": {"r²SCAN at the core": "4 Ga at 2.56–2.65 Å, 1.0 μB, but not stable while the clean core is neutral, so the core itself may hold these carriers", "r²SCAN in the perfect crystal": "4 Ga at 2.58–2.66 Å, 1.0 μB, and metastable, as freeing carriers to a band gains 0.25 eV"}, "0": {"r²SCAN at the core": "3 Sb + 2 Ga at 2.85–3.30 Å, 0.0 μB", "r²SCAN in the perfect crystal": "1 Ga + 3 Sb at 2.70–2.82 Å, 0.0 μB", "binding_eV": {"r²SCAN": 0.53, "HSE06": 0.82}}, "−1": {"r²SCAN at the core": "1 Ga + 3 Sb at 2.67–2.89 Å, 1.0 μB", "r²SCAN in the perfect crystal": "1 Ga + 3 Sb at 2.67–2.82 Å, 1.0 μB", "binding_eV": {"r²SCAN": 0.2, "HSE06": 0.23}}, "−2": {"r²SCAN at the core": "1 Ga + 3 Sb at 2.62–2.87 Å, 0.0 μB", "r²SCAN in the perfect crystal": "1 Ga + 3 Sb at 2.57–2.83 Å, 0.0 μB"}}, "charge_levels": {"about": "Transitions between the charges that count, in eV above the perfect crystal's valence edge, so with no shallow, hydrogen-like ones. HSE06 has only the charges that r²SCAN makes stable, or nearly so, in or near its gap, at the core or in the crystal. The core's are given only within the window in which the clean core stays neutral, as judged by the clean array's bands and by opening a bond to trap two carriers.", "r²SCAN": {"crystal's_gap": 0.42, "in_the_perfect_crystal": {"0/−1": 0.03, "−1/−2": 0.19}, "window": [0.09, 0.36], "at_the_core": {"0/−2": 0.31}, "binding_eV_with_the_Fermi_level_at_the_window's_ends": [0.48]}, "HSE06": {"crystal's_gap": 0.78, "in_the_perfect_crystal": {"0/−1": 0.07, "−1/−2": 0.32}, "window": [0.1, 0.69], "at_the_core": {"0/−2": 0.52}, "binding_eV_with_the_Fermi_level_at_the_window's_ends": [0.79]}}, "by_place": {"about": "r²SCAN's binding at each unlike place that it relaxed, with the charge 0 there and in the perfect crystal. It leaves out 1 where the defect didn't hold that charge or the other dislocation changed, which may be lower. In the crystal the guest has changed places with a neighbour, so a place where it has kept its site is omitted, unless that is the best. Where the guest has left its site, x and y are its own, and the volume is that site's.", "columns": ["x from the core's middle (Å)", "y", "the clean site's volume (% over the crystal's)", "nearest atoms", "binding (eV)"], "rows": [[3.0, 0.4, 1.1, "3 Sb + 2 Ga at 2.85–3.30 Å", 0.53], [1.8, -2.8, 9.8, "1 Ga + 3 Sb at 2.68–2.92 Å", 0.47], [-2.9, 0.4, 0.4, "2 Ga + 3 Sb at 2.82–3.35 Å", 0.43], [3.5, 0.2, 9.8, "1 Ga + 3 Sb at 2.67–2.88 Å", 0.4], [0.2, 0.6, 1.1, "2 Ga + 2 Sb at 2.69–2.85 Å", 0.39], [3.4, 0.4, 9.8, "2 Ga + 3 Sb at 2.79–3.25 Å", 0.38], [0.2, 0.4, 9.8, "3 Ga + 2 Sb at 2.66–3.24 Å", 0.34], [-0.6, -6.3, 3.8, "1 Ga + 3 Sb at 2.73–2.88 Å", 0.3], [1.7, -3.2, 5.3, "1 Ga + 3 Sb at 2.67–2.89 Å", 0.28], [-1.7, -2.8, 9.3, "1 Ga + 3 Sb at 2.72–2.92 Å", 0.28], [-0.1, 0.5, 9.3, "3 Ga + 2 Sb at 2.66–3.24 Å", 0.22], [-1.7, -2.8, 0.4, "1 Ga + 3 Sb at 2.68–2.93 Å", 0.21], [-3.4, 0.2, 9.3, "1 Ga + 3 Sb at 2.68–2.86 Å", 0.17], [-3.2, 0.3, 0.4, "2 Ga + 3 Sb at 2.77–3.38 Å", 0.0]]}, "structures_in_r²SCAN": {"about": "Of the main states. Atoms are given in Å from the guest, with z along the line, and at the core y normal to {111}. The crystal's nearest neighbours are 2.66 Å apart. A Löwdin charge depends on its basis, and suits only a comparison of the two places.", "clean_core": {"period_ang": 8.67, "in_8.67_ang_of_line": {"rings_of_3_4_5_or_7_atoms": {"5": 3}, "atoms_without_their_four_usual_neighbours": {"Ga bonded to 1 Ga and 3 Sb": 2}}, "shortest_and_longest_bonds_ang": {"Ga–Sb": [2.61, 2.76], "Ga–Ga": [2.51, 2.51]}, "least_and_greatest_bond_angle_deg": [87, 130]}, "at_the_core": {"ang_from_the_core's_middle": 3.0, "side": "level with its middle", "clean_site's_Voronoi_volume_percent_over_the_crystal's": 1.1, "clean_site's_neighbours": {"Ga": 4}, "electron's_potential_energy_at_the_clean_site_over_the_far_atoms'_eV": 0.27, "nearest_atoms": "3 Sb + 2 Ga at 2.85–3.30 Å", "ang_off_its_site": 2.19, "host_atoms_that_moved_over_0.3_bonds": 1, "Lowdin_charge_e": 0.09, "moment_added_to_the_cell_muB": 0.0, "shape": "The guest has left its site and is bonded to Sb, as when it changes places with a neighbour. The clean site is the one that it has left.", "atoms": ["In 0.00 0.00 0.00", "Sb 0.71 2.70 0.55", "Ga -0.82 -1.10 -2.50", "Sb -0.97 -0.94 2.53", "Sb 2.79 -0.96 0.10", "Ga -2.77 0.18 -1.78", "Ga -0.41 3.61 -1.62", "Ga 0.72 -0.11 -4.08", "Ga -1.03 -3.57 2.02", "Sb -2.90 2.77 -1.39", "Ga -1.08 -3.53 -2.44", "Sb 0.19 -4.43 -0.21", "Ga -0.49 3.57 2.76", "Ga 2.75 -3.62 -0.09", "Ga 0.60 -0.12 4.55", "Sb 0.79 2.58 -3.80", "Ga 4.25 -0.10 -1.95", "Ga 4.20 -0.08 2.25"]}, "in_the_perfect_crystal": {"nearest_atoms": "1 Ga + 3 Sb at 2.57–2.83 Å", "ang_off_its_site": 2.38, "host_atoms_that_moved_over_0.3_bonds": 1, "Lowdin_charge_e": 0.01, "moment_added_to_the_cell_muB": 0.0, "charge_correction_eV": 0.15, "shape": "The guest has left its site and is bonded to Sb, as when it changes places with a neighbour.", "atoms": ["In 0.00 0.00 0.00", "Ga -2.42 -0.85 0.00", "Sb 1.55 -0.81 -2.22", "Sb 1.55 -0.81 2.22", "Sb 0.27 2.82 0.00", "Ga -2.27 -3.26 0.00", "Ga -3.43 0.01 -2.01", "Ga -3.43 0.01 2.01", "Ga 0.25 0.06 -4.34", "Ga 0.25 0.06 4.34", "Ga -1.02 3.64 -2.15", "Ga 1.50 -3.45 -2.19", "Ga -1.02 3.64 2.16", "Ga 1.50 -3.45 2.19", "Ga 2.76 3.66 0.00", "Ga 4.03 0.08 -2.19", "Ga 4.02 0.08 2.19"]}}, "notes_on_the_results": {"doubts": ["Our DFT code warned of gap_may_close in HSE06 and the dielectric-dependent r²SCAN hybrid."]}, "run_times": ["r²SCAN relaxation of the host alone in the dipole's cell, with a search for lower electronic states, in our DFT code (576 atoms): 65 s on one H100.", "a search of a defect's sites and shapes, with the learned potential PET-MAD, 2 runs (576 atoms): 166 to 177 s each on 16 vCPUs (AMD EPYC).", "r²SCAN relaxation of the defect in the dipole's cell, with a search for lower electronic states, in our DFT code, 54 runs (576 atoms): 63 to 160 s each on one H100.", "relaxations with a learned potential, and not DFT, 10 runs (576 atoms): 2 to 9 s each on one shared H100.", "r²SCAN relaxation of the host after the guest has left, in the dipole's cell, with a search for lower electronic states, in our DFT code, 5 runs (576 atoms): 62 to 90 s each on one H100.", "HSE06 single point of the defect in the dipole's cell, with a search for lower electronic states, in our DFT code, 4 runs (576 atoms): 142 to 167 s each on one H100.", "HSE06 single point of the host alone in the dipole's cell, with a search for lower electronic states, in our DFT code (576 atoms): 136 s on one H100.", "r²SCAN relaxation of carriers that the clean core traps, in the dipole's cell, with a search for lower electronic states, in our DFT code, 2 runs (576 atoms): 66 to 72 s each on one H100.", "HSE06 single point of carriers that the clean core traps, in the dipole's cell, with a search for lower electronic states, in our DFT code (576 atoms): 133 s on one H100.", "dielectric-dependent r²SCAN hybrid single point of the defect in the dipole's cell, with a search for lower electronic states, in our DFT code (576 atoms): 178 s on one H100.", "dielectric-dependent r²SCAN hybrid single point of the host alone in the dipole's cell, with a search for lower electronic states, in our DFT code (576 atoms): 178 s on one H100.", "r²SCAN relaxation of the host alone in the perfect supercell, with a search for lower electronic states, in our DFT code (576 atoms): 57 s on one H100.", "r²SCAN relaxation of the defect in the perfect supercell, with a search for lower electronic states, in our DFT code, 13 runs (576 atoms): 61 to 176 s each on one H100.", "HSE06 single point of the defect in the perfect supercell, with a search for lower electronic states, in our DFT code, 4 runs (576 atoms): 144 to 446 s each on one H100.", "HSE06 single point of the host alone in the perfect supercell, with a search for lower electronic states, in our DFT code (576 atoms): 136 s on one H100.", "dielectric-dependent r²SCAN hybrid single point of the defect in the perfect supercell, with a search for lower electronic states, in our DFT code (576 atoms): 173 s on one H100.", "dielectric-dependent r²SCAN hybrid single point of the host alone in the perfect supercell, with a search for lower electronic states, in our DFT code (576 atoms): 161 s on one H100."]}